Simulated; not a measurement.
{"formula": "BaSn", "space_group": "Cmcm", "property": "pair of antisites", "of": {"defect": "Ba and Sn on each other's sites", "charge": 0}, "method": {"name": "r²SCAN supercell, relaxed in a fixed cell", "program": "dft", "known_error": "It wasn't checked against measurement; in our tests larger cells changed it by up to 0.52 eV, and may change it by more where the two atoms aren't neighbours or leave their sites."}, "notes": ["Two nearby atoms of unlike elements, from among Ba and Sn, were exchanged in a supercell of 48 atoms that repeats every 12.6 Å, and all atoms were relaxed in the fixed cell.", "The values leave out spin–orbit coupling."], "values": {"energy_to_exchange_two_nearby_atoms_eV": 3.56}, "structure": {"cell": {"a": 5.374, "b": 12.63, "c": 4.708}, "sites": [["Ba", "4c", 0, 0.1344, 0.25], ["Sn", "4c", 0, 0.4274, 0.25]], "relaxed_in": "r²SCAN", "starting_structure": "a measured one from the Crystallography Open Database"}, "ground_state": {"method": "r²SCAN", "program": "dft", "energy_above_hull_meV_per_atom": 0, "magnetic_order": "none"}, "notes_on_the_results": {"notes": ["The cheapest pair that stays exchanged is Ba–Sn (3.70 Å), whose exchange takes 3.56 eV.", "The mean distance to the atoms that were nearest to each site goes from 3.69 to 3.43 Å with Sn on Ba's site (1 Ba and 6 Sn, which end at 3.23 to 3.53 Å) and from 2.98 to 3.56 Å with Ba on Sn's site (2 Sn). The distances that shorten by 0.4 Å or more, to under 3.6 Å, are 2 Ba–Sn from 4.13 to 3.50 Å and 2 Sn–Sn from 3.75 to 3.23 Å. In all, 1 Sn and 1 Ba move by 0.9 to 1.2 Å.", "A learned potential (PET-OMat) gave DFT its first guess, and found no other low minimum by pushing the atoms around this pair, leaving aside any in which it goes back. Ba–Sn (3.66 Å) and Ba–Sn (3.75 Å) don't count, since on relaxing one of the two atoms goes back to its own site. But the exchange of Ba–Sn (3.66 Å) then leaves another defect, with an atom of Sn 2.6 Å from the nearest Sn site. That takes only about 3.0 eV, on the relaxation's k-points and with no further check, so the crystal may disorder more easily than its swap suggests."]}, "run_times": {"this_property": ["The learned potential PET-OMat, relaxations of a supercell with an antisite pair (48 atoms, 3 defect positions): 46 s on 16 vCPUs (AMD EPYC).", "r²SCAN relaxation in a fixed cell, 4 runs (48 atoms, 16 k-points): from 42 s (4 steps) to 3.6 min (20 steps) on 16 vCPUs (AMD EPYC), summing to 8.2 min.", "r²SCAN single point, 2 runs (4 atoms): 8 s (192 k-points) and 18 s (900 k-points) on 4 vCPUs (AMD EPYC).", "r²SCAN single point (48 atoms, 75 k-points): 1.7 min on 16 vCPUs (AMD EPYC).", "Together these used 2.9 vCPU-hours.", "Its runs, timed or not, include those on the perfect crystal."]}}